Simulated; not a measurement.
{"formula": "Ni5Pt", "space_group": "C2/m", "property": "surface energy and work function", "of": {"face": "(1 1 0)", "termination": "half a plane of Ni, with Ni at 0.61 Å, Ni at 1.19 Å and Pt at 1.82 Å beneath it as cut"}, "method": {"name": "r²SCAN on a slab", "program": "dft", "known_error": "In our r²SCAN tests on four faces of Fe and Ni, work functions were 0.25 to 1.0 eV too low, and Fe's mean surface energy matched measurement; other magnets' are untested."}, "notes": ["The slab was started in the crystal's magnetic order, and no other was tried at the face.", "The surface stress is rough: in our test on one face of a metal, it went from 0.8 to 1.9 N/m with the mesh and the thickness.", "The moments are sizes, for each element's outermost atoms, however deep those lie. Each is within a sphere whose radius is about 0.4 of its atom's shortest bond, so a change in that bond at the face changes the value by that alone.", "The cut leaves half of one plane on each side, and a face that ends in a whole plane can have very different values.", "The cut breaks 52.6 Ni–Ni (2.50 to 2.55 Å) and 15.8 Ni–Pt (2.53 to 2.54 Å) bonds per nm², for the two new faces together.", "The slab is bare and stoichiometric. A learned potential (PET-OMat) chose its cut and starting positions, from which r²SCAN relaxed it. A reconstruction may have been missed, and no other thickness was tried.", "The values leave out spin–orbit coupling.", "The remaining notes are on the crystal's structure and ground state.", "r²SCAN can give a metal moments that are too large, or that the real one lacks, and can choose the wrong order."], "values": {"surface_energy_J_per_m2": 2.37, "work_function_eV": 4.47, "tensile_surface_stress_averaged_over_directions_N_per_m": 1.1, "outer_atoms_move_out_from_slab_middle_A": {"Ni": -0.21}, "moment_within_spheres_of_topmost_atoms_μB": {"Ni": 0.99, "Pt": 0.33}, "their_moment_within_spheres_in_the_crystal_μB": {"Ni": 0.87, "Pt": 0.32}}, "structure": {"cell": {"a": 4.385, "b": 7.604, "c": 4.388, "beta": 109.28}, "sites": [["Ni", "2a", 0, 0, 0], ["Ni", "4g", 0, 0.3285, 0], ["Ni", "4h", 0, 0.1664, 0.5], ["Pt", "2d", 0, 0.5, 0.5]], "relaxed_in": "r²SCAN", "starting_structure": "a calculated one from the Alexandria database", "slab": {"atoms": 36, "thickness_A": 10.9, "surface_cell": {"a": 4.39, "b": 8.78, "gamma": 80.5}}}, "ground_state": {"method": "r²SCAN", "program": "dft", "energy_above_hull_meV_per_atom": 8, "magnetic_order": "ferromagnetic"}, "notes_on_the_results": {"notes": ["Another cut of this face gives 2.38 J/m², as the mean of its two sides."]}, "run_times": {"this_property": ["The learned potential PET-OMat, first guess at the structure, which DFT may not use (6 atoms): 11 s on 4 vCPUs (AMD EPYC).", "The learned potential PET-OMat, screening and relaxations of candidate slabs, 4 runs (at most 96 atoms): from 25 s (1 face) to 2.3 min (15 faces) on 16 vCPUs (AMD EPYC), summing to 4.3 min.", "r²SCAN relaxation in a fixed cell, 4 runs (spin-polarised, cell with vacuum): from 67 s (18 atoms, 81 k-points, 4 steps) to 4.9 min (36 atoms, 45 k-points, 5 steps) on 16 vCPUs (Intel Xeon), summing to 11 min.", "r²SCAN single point, 8 runs (spin-polarised): from 52 s (6 atoms, 2,704 k-points) to 6.0 min (36 atoms, 91 k-points, cell with vacuum) on 16 vCPUs (Intel Xeon), summing to 22 min.", "Together these used 10 vCPU-hours.", "These runs were for 4 cuts of its faces together."]}}